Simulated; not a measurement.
{"formula": "Sc4Cu2AgGa", "space_group": "R-3m", "property": "plasma frequency and Fermi velocity", "method": {"name": "r²SCAN", "program": "The DFT code and BoltzTraP2 26.3.1", "known_error": "In our tests on 28 metals, its plasma frequencies missed the measured ones by 13% in the median and were mostly too high, most of all in the magnets Fe and FeSn, at 1.7 and 2.6 times the measured."}, "notes": ["BoltzTraP2 interpolated the bands from 396 irreducible k-points. The sums over the Fermi surface are at 300 K, without spin–orbit coupling. The plasma frequency is Drude's, unscreened. All electrons are taken to have one mean free path λ, which isn't calculated. Correlations that make electrons heavier are left out."], "structure": {"cell": {"a": 4.68, "c": 23.006}, "sites": [["Sc", "6c", 0, 0, 0.1263], ["Sc", "6c", 0, 0, 0.3762], ["Cu", "6c", 0, 0, 0.2499], ["Ag", "3a", 0, 0, 0], ["Ga", "3b", 0, 0, 0.5]], "relaxed_in": "r²SCAN", "starting_structure": "a calculated one from the Alexandria database"}, "values": {"plasma_frequency_eV": 4.45, "rms_fermi_velocity_1e5_m_per_s": 4.53, "resistivity_times_mean_free_path_1e-16_ohm_m2": 11.7, "lowest_plasma_frequency_eV": 4.23, "highest_plasma_frequency_eV": 4.56, "resistivity_times_mean_free_path_along_best_axis_1e-16_ohm_m2": 11.2, "resistivity_times_mean_free_path_along_worst_axis_1e-16_ohm_m2": 12.9}, "ground_state": {"method": "r²SCAN", "program": "dft", "energy_above_hull_meV_per_atom": 24, "magnetic_order": "none"}, "notes_on_the_results": {"notes": ["The plasma frequency is 4.56 eV in the ab plane and 4.23 along c, with a root mean square of 4.45. On their own k-mesh, these sums have 0.67 states per eV and atom at the Fermi level.", "The resistivity times λ is 11.2 × 10⁻¹⁶ Ω m² in the ab plane and 12.9 along c, with a harmonic mean of 11.7."]}, "run_times": {"this_property": ["r²SCAN single point with band energies, 2 runs (8 atoms, 338 k-points): 13 s (bands at 58 k-points) and 20 s (bands at 144 k-points) on 4 vCPUs (AMD EPYC).", "r²SCAN single point with band energies, 3 runs (8 atoms, 338 k-points): from 13 s to 17 s (both of those: bands at 320 k-points) on 16 vCPUs, summing to 43 s.", "BoltzTraP2, band interpolation and Boltzmann transport, 3 runs (8 atoms, 6 bands): from 5 s (58 irreducible k-points) to 6 s (396 irreducible k-points) on 4 vCPUs (AMD EPYC), summing to 17 s.", "Together these used 15 vCPU-minutes."]}}